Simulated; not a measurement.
{"formula": "Y8CAs3S3", "space_group": "R-3m", "property": "Bader charges", "method": {"name": "r²SCAN, with Bader's analysis of the density", "program": "our DFT code", "known_error": "In our tests on over 100 crystals, our DFT code's and VASP's mean charges of an element differed by 0.01 e in the median, and by about 0.3 e at most, in perchlorates, where our DFT code's match a calculation with all the electrons."}, "notes": ["Sites are numbered by element in the order of the structure's list, and are given only where an element's atoms differ by 0.05 e or more.", "A Bader charge is not an oxidation state: in a salt it's usually smaller, and in an alloy it also counts how the atoms share the space.", "Our own script averages the atoms' charges, and gives any maximum of the density on a bond between two like atoms of a non-metal or metalloid to those atoms.", "Electrons between the atoms, as in an electride, count as an atom's unless the density has a maximum there."], "values": {"mean_charges_e": {"Y": 1.67, "C": -2.36, "As": -2.0, "S": -1.67}, "charges_of_unlike_sites_e": {"Y1": 1.79, "Y2": 1.63}, "mean_basin_volumes_Å3": {"Y": 18.1, "C": 22.3, "As": 33.4, "S": 28.9}}, "structure": {"cell": {"a": 7.921, "c": 19.541}, "sites": [["Y", "6c", 0, 0, 0.2504], ["Y", "18h", 0.153, 0.847, 0.0756], ["C", "3a", 0, 0, 0], ["As", "9d", 0.5, 0, 0.5], ["S", "9e", 0.5, 0, 0]], "relaxed_in": "r²SCAN", "starting_structure": "a calculated one from the Alexandria database"}, "ground_state": {"method": "r²SCAN", "program": "our DFT code", "energy_above_hull_meV_per_atom": 64, "magnetic_order": "none"}, "run_times": {"this_property": ["Our DFT code, r²SCAN single point with Bader charges (15 atoms, 320 k-points): 10 s on 16 vCPUs (AMD EPYC)."]}}